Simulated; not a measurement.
{"material": "amorphous Si₀.₈Zr₀.₂O₂ on monolayer WSe₂", "family": "amorphous insulators on monolayer channels", "design": {"channel": "WSe2", "host": "Si", "guest": "Zr", "share": 0.2, "nitrogen": 0}, "what": "one periodic stack of amorphous Si₀.₈Zr₀.₂O₂ and monolayer WSe₂, with two interfaces", "formula": "W12Zr9H8O94Se24Si36", "method": "A stack is periodic, with one perfect trigonal prismatic sheet of 12 formula units between the two faces of a film of the insulator. The film was melted and quenched alone by the learned potential PET-MAD, with every mass set to 25 u, and four hydrogens on each face, which extra anions balance (two H₂O in an oxide). Restraints kept it within 21 Å, the anions apart, and each hydrogen on an anion near its face. That potential, with D3's dispersion, laid the sheet on the film and set the stack's height. Then r²SCAN+rVV10 relaxed its atoms for up to about eight steps at Γ, and r²SCAN at one other k-point lined up the sheet and the film's middle by the potentials at their atoms. The insulator's edges are medians over 6 cells of the glass alone, which PET-MAD quenched and r²SCAN relaxed. They are from PBE0 with 1/ε∞ of exact exchange, in one snapshot of PET-MAD's zero-point and 300 K vibrations. The sheet is cut from the 2H crystal, as r²SCAN+rVV10 relaxes that. Its edges are the free sheet's in HSE06, each moved as spin–orbit coupling moves r²SCAN's. The code is our DFT code, but for the crystal, the spin–orbit shifts and the glass's ε∞, which are VASP's.", "check_against_measurements": {"summary": "This method failed its check, against 20 barriers for holes by photoemission on MoS₂ and WS₂ of one or more layers. A change of insulator was 1.31 eV off (root mean square), where 0.5 was allowed and predicting no change gives 1.28. The values were 1.0 eV off, and the worst, one each of TiO₂ and ZnO, 2.5 eV. Three changes of channel on silica were 0.95 eV off, against 0.57. Six conduction edges by internal photoemission were from 0.4 eV too low to 1.4 eV too high. These figures are from before hydrogen was tethered to the anions in the melt. The channel's gap, which the barrier for electrons subtracts, is unchecked, as are the density, the permittivity and the bonds.", "properties": {}}, "caveats": ["The barriers rest on the dipoles of the film's faces, which the potential and the assumed amount of hydrogen set, and the standard errors leave that out. The potential feels no long-range field, and nothing keeps a film unpolarised. So a stack's barriers are for the film's middle, between faces whose own can differ by 2 eV. An insulator that is grown on a sheet may meet it quite differently, and its screening of the sheet's gap isn't included.", "A stack has a gap if r²SCAN gives it over 0.3 eV at its one k-point. The others are averaged in, and the mean is unsound if they are the majority.", "By our own rule, a cell is partly crystallised if its cations' strongest Bragg peak is over half a perfect crystal's. Glassy ones have 0.15 to 0.4 of it, and some lie between.", "The hybrid's gaps of these glasses can miss those of real films by about 2 eV either way. Silica's is 9.9 eV against a measured 8.9 (Afanas'ev and Stesmans, 2000).", "The quick quench leaves defects in some films, such as molecules of water, or silicon with under four anions."], "against_photoemission": "This very pair wasn't compared. In the check's SiO₂ on multilayer WSe₂, the insulator's conduction edge over the channel's valence edge is 0.41 eV below one group's measured value. This design may miss by another amount.", "this_stack": {"electron_barrier_ev": 2.139, "hole_barrier_ev": 5.079, "r2scan_gap_at_one_k_point_ev": 2.27}, "mean_of_all_stacks": {"electron_barrier_ev": 2.166, "hole_barrier_ev": 5.052, "percent_with_a_gap": 100.0}, "partly_crystallised": false, "strongest_bragg_peak_of_the_cations": 0.218, "closest_pair_across_without_hydrogen": {"atoms": "Se–O", "angstrom": 3.21}, "hydrogens_on_no_anion": 0, "oxygens_with_two_or_more_hydrogens": 0, "silicons_with_under_four_anions": 0, "quench_ps": 13.8, "structure_from_learned_potential": {"lattice_angstrom": [[11.424, 0.0, 0.0], [-5.712, 9.894, 0.0], [0.0, 0.0, 27.607]], "sites_fractional": [["W", 0.1465, 0.6799, 0.0609], ["Se", 0.8127, 0.3466, 0.0006], ["Se", 0.813, 0.3459, 0.1213], ["W", 0.3134, 0.014, 0.0608], ["Se", 0.9794, 0.6793, 0.0008], ["Se", 0.9805, 0.6812, 0.1212], ["W", 0.1459, 0.1814, 0.0599], ["Se", 0.8124, 0.8457, 0.0009], ["Se", 0.8135, 0.8473, 0.1212], ["W", 0.3129, 0.5136, 0.061], ["Se", 0.9785, 0.1802, 0.0001], ["Se", 0.9799, 0.1804, 0.1207], ["W", 0.4803, 0.8465, 0.0608], ["Se", 0.146, 0.5135, 0.0008], ["Se", 0.1463, 0.5132, 0.1213], ["W", 0.479, 0.3461, 0.0616], ["Se", 0.1464, 0.0132, 0.0002], ["Se", 0.1457, 0.0156, 0.1197], ["W", 0.6464, 0.68, 0.0615], ["Se", 0.3143, 0.3478, 0.0005], ["Se", 0.3116, 0.3464, 0.1211], ["W", 0.8129, 0.0134, 0.0606], ["Se", 0.4808, 0.68, 0.0008], ["Se", 0.4793, 0.6798, 0.1215], ["W", 0.6462, 0.1801, 0.061], ["Se", 0.3137, 0.847, 0.0006], ["Se", 0.3139, 0.847, 0.1206], ["W", 0.8137, 0.5129, 0.0614], ["Se", 0.4797, 0.181, 0.0013], ["Se", 0.4792, 0.1793, 0.1215], ["W", 0.9794, 0.8466, 0.0606], ["Se", 0.6463, 0.5123, 0.0021], ["Se", 0.6463, 0.513, 0.1217], ["W", 0.9794, 0.3469, 0.0608], ["Se", 0.6463, 0.0136, 0.0006], ["Se", 0.6465, 0.0133, 0.1211], ["Si", 0.2007, 0.0432, 0.5827], ["O", 0.537, 0.5914, 0.7927], ["O", 0.2868, 0.3836, 0.3992], ["O", 0.9211, 0.2605, 0.7828], ["O", 0.7073, 0.8715, 0.8946], ["O", 0.1754, 0.9386, 0.3063], ["O", 0.4731, 0.811, 0.2894], ["Si", 0.078, 0.526, 0.3103], ["O", 0.5294, 0.1579, 0.7084], ["O", 0.2671, 0.4602, 0.8047], ["Si", 0.9045, 0.8584, 0.5923], ["O", 0.6487, 0.963, 0.8144], ["Si", 0.3485, 0.3214, 0.2797], ["O", 0.1805, 0.1445, 0.46], ["O", 0.2226, 0.9436, 0.2147], ["O", 0.9229, 0.4887, 0.3216], ["O", 0.6889, 0.6349, 0.8924], ["O", 0.0101, 0.8975, 0.4629], ["O", 0.7499, 0.6469, 0.3752], ["O", 0.4402, 0.0732, 0.2954], ["O", 0.7118, 0.5791, 0.4814], ["O", 0.7355, 0.6954, 0.7232], ["Si", 0.3226, 0.9019, 0.6302], ["O", 0.0417, 0.2051, 0.3787], ["Si", 0.3925, 0.4599, 0.779], ["O", 0.7994, 0.8198, 0.6372], ["O", 0.7504, 0.2255, 0.4945], ["Si", 0.6065, 0.0628, 0.5932], ["O", 0.7078, 0.458, 0.5624], ["O", 0.8923, 0.765, 0.2978], ["O", 0.9117, 0.1293, 0.4918], ["Si", 0.6886, 0.9262, 0.4113], ["O", 0.984, 0.5137, 0.7645], ["O", 0.3078, 0.4115, 0.6383], ["Si", 0.4062, 0.0229, 0.4159], ["Si", 0.6188, 0.4477, 0.5144], ["O", 0.7106, 0.0294, 0.5641], ["O", 0.9987, 0.9478, 0.3666], ["O", 0.625, 0.6872, 0.3002], ["O", 0.2921, 0.1869, 0.2451], ["O", 0.2246, 0.1928, 0.5768], ["O", 0.7088, 0.3904, 0.8793], ["O", 0.9673, 0.3582, 0.4435], ["O", 0.1522, 0.5905, 0.8387], ["O", 0.1093, 0.6006, 0.5249], ["O", 0.3982, 0.3247, 0.7853], ["Si", 0.4226, 0.6887, 0.4243], ["O", 0.3659, 0.4822, 0.7206], ["Si", 0.5925, 0.1782, 0.4989], ["O", 0.0405, 0.0067, 0.2647], ["Si", 0.8657, 0.0788, 0.5495], ["Si", 0.5858, 0.9346, 0.7602], ["Si", 0.1119, 0.6114, 0.5826], ["O", 0.0584, 0.9474, 0.6106], ["O", 0.292, 0.5296, 0.898], ["O", 0.2136, 0.7615, 0.6037], ["Si", 0.6683, 0.1681, 0.6943], ["O", 0.447, 0.6683, 0.3671], ["Zr", 0.3369, 0.3924, 0.4691], ["O", 0.6922, 0.1643, 0.6367], ["Si", 0.4428, 0.4563, 0.672], ["O", 0.5071, 0.0569, 0.4614], ["Si", 0.2911, 0.8108, 0.7349], ["Zr", 0.5495, 0.3025, 0.7556], ["O", 0.7774, 0.582, 0.6475], ["O", 0.715, 0.5165, 0.2902], ["O", 0.9747, 0.203, 0.582], ["Zr", 0.9893, 0.0532, 0.4232], ["O", 0.2569, 0.9644, 0.4382], ["Zr", 0.7647, 0.558, 0.8433], ["Si", 0.83, 0.5734, 0.5939], ["O", 0.4749, 0.9318, 0.617], ["O", 0.5448, 0.8429, 0.438], ["O", 0.2778, 0.6724, 0.7129], ["Si", 0.0148, 0.9097, 0.3128], ["Zr", 0.1711, 0.3312, 0.5771], ["O", 0.7968, 0.2237, 0.8666], ["O", 0.9578, 0.5518, 0.6014], ["O", 0.8798, 0.9455, 0.552], ["Si", 0.9304, 0.3655, 0.7422], ["O", 0.0724, 0.4534, 0.2581], ["Si", 0.6606, 0.2362, 0.8621], ["O", 0.5948, 0.2072, 0.809], ["O", 0.7647, 0.8135, 0.8076], ["O", 0.4234, 0.4501, 0.244], ["O", 0.6669, 0.2881, 0.3265], ["O", 0.7875, 0.3142, 0.7154], ["Si", 0.7764, 0.4155, 0.2948], ["O", 0.8812, 0.7194, 0.5676], ["Si", 0.553, 0.7653, 0.326], ["O", 0.5527, 0.1312, 0.9017], ["Si", 0.0672, 0.6351, 0.8033], ["O", 0.127, 0.4588, 0.3522], ["O", 0.9642, 0.6588, 0.8354], ["Zr", 0.0819, 0.5602, 0.4549], ["O", 0.2866, 0.8894, 0.6873], ["Si", 0.7171, 0.6761, 0.6654], ["O", 0.4453, 0.5881, 0.4583], ["O", 0.1687, 0.7697, 0.7726], ["Zr", 0.3429, 0.8709, 0.3102], ["O", 0.3142, 0.032, 0.6129], ["O", 0.5566, 0.6038, 0.6518], ["Zr", 0.2159, 0.505, 0.6797], ["Si", 0.5033, 0.2053, 0.33], ["O", 0.6723, 0.899, 0.3534], ["O", 0.4471, 0.3079, 0.3179], ["Si", 0.7431, 0.6528, 0.3173], ["O", 0.1616, 0.5108, 0.6079], ["Zr", 0.846, 0.7107, 0.4374], ["O", 0.198, 0.392, 0.5107], ["O", 0.0415, 0.3747, 0.7032], ["O", 0.6973, 0.4776, 0.7807], ["O", 0.1754, 0.687, 0.3084], ["O", 0.2031, 0.985, 0.5294], ["O", 0.8999, 0.0709, 0.8424], ["Si", 0.1913, 0.4769, 0.8517], ["Si", 0.656, 0.7239, 0.7655], ["Si", 0.171, 0.3435, 0.3596], ["O", 0.4582, 0.162, 0.3861], ["O", 0.6814, 0.0501, 0.7222], ["O", 0.5823, 0.309, 0.4849], ["Si", 0.169, 0.9989, 0.4744], ["O", 0.0613, 0.3305, 0.8636], ["O", 0.9744, 0.6402, 0.435], ["O", 0.7943, 0.882, 0.4323], ["O", 0.4695, 0.4232, 0.5235], ["O", 0.2216, 0.3213, 0.3065], ["Si", 0.9188, 0.2212, 0.839], ["Si", 0.193, 0.0299, 0.2552], ["O", 0.7748, 0.0933, 0.4175], ["O", 0.2711, 0.6625, 0.4328], ["Si", 0.7567, 0.9298, 0.8411], ["O", 0.5505, 0.1292, 0.5541], ["O", 0.5855, 0.8004, 0.7408], ["O", 0.4314, 0.9003, 0.7633], ["O", 0.503, 0.3685, 0.6898], ["O", 0.7933, 0.3704, 0.2407], ["Si", 0.852, 0.2115, 0.459], ["O", 0.3945, 0.91, 0.3779], ["H", 0.1476, 0.8551, 0.2075], ["H", 0.8798, 0.3759, 0.2355], ["H", 0.1286, 0.4125, 0.2566], ["H", 0.4956, 0.5329, 0.2578], ["H", 0.5111, 0.0381, 0.892], ["H", 0.2944, 0.4616, 0.9178], ["H", 0.6494, 0.5814, 0.9212], ["H", 0.6913, 0.7779, 0.8978]]}, "structure_after_r2scan": {"lattice_angstrom": [[11.424, 0.0, 0.0], [-5.712, 9.894, 0.0], [0.0, 0.0, 27.607]], "sites_fractional": [["W", 0.0979, 0.6518, 0.0672], ["Se", 0.7653, 0.3191, 0.0066], ["Se", 0.7656, 0.3187, 0.1275], ["W", 0.2659, 0.9871, 0.0676], ["Se", 0.9319, 0.653, 0.0069], ["Se", 0.9321, 0.652, 0.1282], ["W", 0.0986, 0.1528, 0.0675], ["Se", 0.7659, 0.8193, 0.0076], ["Se", 0.7661, 0.8199, 0.1285], ["W", 0.266, 0.4868, 0.0675], ["Se", 0.9319, 0.152, 0.0067], ["Se", 0.9325, 0.1532, 0.1281], ["W", 0.4332, 0.8196, 0.0677], ["Se", 0.0989, 0.4859, 0.0067], ["Se", 0.0983, 0.4855, 0.1277], ["W", 0.4321, 0.3191, 0.0677], ["Se", 0.0987, 0.9858, 0.0071], ["Se", 0.099, 0.9865, 0.1282], ["W", 0.5991, 0.6531, 0.0681], ["Se", 0.2657, 0.3197, 0.0071], ["Se", 0.2654, 0.3198, 0.128], ["W", 0.7659, 0.9863, 0.0677], ["Se", 0.4336, 0.6537, 0.0072], ["Se", 0.4322, 0.6528, 0.1285], ["W", 0.5986, 0.1527, 0.0672], ["Se", 0.266, 0.8198, 0.0072], ["Se", 0.2645, 0.8181, 0.1273], ["W", 0.7661, 0.4859, 0.0675], ["Se", 0.4317, 0.153, 0.0069], ["Se", 0.4332, 0.1535, 0.1281], ["W", 0.9324, 0.8191, 0.0679], ["Se", 0.5989, 0.4863, 0.0075], ["Se", 0.5993, 0.4856, 0.1283], ["W", 0.9321, 0.3189, 0.0671], ["Se", 0.5993, 0.986, 0.007], ["Se", 0.5993, 0.9868, 0.1281], ["Si", 0.2121, 0.0439, 0.5797], ["O", 0.5426, 0.5974, 0.7896], ["O", 0.2831, 0.3861, 0.3978], ["O", 0.925, 0.2612, 0.7812], ["O", 0.717, 0.8755, 0.8915], ["O", 0.1883, 0.9173, 0.3169], ["O", 0.4885, 0.829, 0.2857], ["Si", 0.0787, 0.5246, 0.3084], ["O", 0.5336, 0.1594, 0.7108], ["O", 0.2734, 0.4623, 0.8022], ["Si", 0.9146, 0.8613, 0.5902], ["O", 0.6627, 0.9638, 0.8094], ["Si", 0.3586, 0.3519, 0.2785], ["O", 0.1917, 0.1451, 0.4572], ["O", 0.2954, 0.9611, 0.233], ["O", 0.9278, 0.4999, 0.3201], ["O", 0.6991, 0.6387, 0.8936], ["O", 0.0192, 0.8992, 0.461], ["O", 0.77, 0.6637, 0.37], ["O", 0.4127, 0.1099, 0.2983], ["O", 0.7213, 0.5806, 0.4765], ["O", 0.7462, 0.6894, 0.7211], ["Si", 0.3334, 0.9021, 0.6274], ["O", 0.04, 0.2053, 0.3759], ["Si", 0.4, 0.4628, 0.7775], ["O", 0.811, 0.8195, 0.6356], ["O", 0.7601, 0.2376, 0.4923], ["Si", 0.6155, 0.0706, 0.5914], ["O", 0.721, 0.4626, 0.5582], ["O", 0.9129, 0.7901, 0.2926], ["O", 0.9195, 0.1349, 0.4914], ["Si", 0.6994, 0.9348, 0.4092], ["O", 0.9914, 0.5157, 0.7637], ["O", 0.3197, 0.4097, 0.6361], ["Si", 0.4168, 0.0357, 0.4114], ["Si", 0.6285, 0.4542, 0.5118], ["O", 0.7267, 0.0433, 0.5645], ["O", 0.0176, 0.9585, 0.365], ["O", 0.6478, 0.7123, 0.2957], ["O", 0.3272, 0.2249, 0.2436], ["O", 0.2397, 0.1946, 0.5723], ["O", 0.7327, 0.3972, 0.8801], ["O", 0.9795, 0.3625, 0.4426], ["O", 0.1622, 0.5921, 0.8373], ["O", 0.1258, 0.6026, 0.521], ["O", 0.408, 0.3291, 0.7849], ["Si", 0.4356, 0.6937, 0.4191], ["O", 0.3726, 0.4799, 0.7184], ["Si", 0.6003, 0.1836, 0.4956], ["O", 0.11, 0.0334, 0.2688], ["Si", 0.8794, 0.0858, 0.5491], ["Si", 0.6, 0.9346, 0.7554], ["Si", 0.1257, 0.6123, 0.5789], ["O", 0.0693, 0.9513, 0.6076], ["O", 0.3004, 0.523, 0.8962], ["O", 0.2252, 0.7632, 0.5997], ["Si", 0.6717, 0.1732, 0.6933], ["O", 0.4634, 0.6794, 0.3618], ["Zr", 0.3513, 0.3967, 0.4651], ["O", 0.6914, 0.1756, 0.635], ["Si", 0.4541, 0.4569, 0.6708], ["O", 0.5207, 0.0667, 0.456], ["Si", 0.3015, 0.8079, 0.7319], ["Zr", 0.562, 0.3084, 0.7581], ["O", 0.7896, 0.5824, 0.6439], ["O", 0.7313, 0.5372, 0.2854], ["O", 0.9941, 0.2081, 0.5809], ["Zr", 0.0011, 0.0578, 0.4206], ["O", 0.2677, 0.9649, 0.4352], ["Zr", 0.7807, 0.5643, 0.8462], ["Si", 0.8431, 0.5771, 0.5902], ["O", 0.4865, 0.9349, 0.6141], ["O", 0.5548, 0.8471, 0.435], ["O", 0.283, 0.6677, 0.7093], ["Si", 0.0479, 0.9212, 0.312], ["Zr", 0.1905, 0.3361, 0.5738], ["O", 0.8029, 0.2157, 0.866], ["O", 0.9707, 0.5544, 0.5964], ["O", 0.8869, 0.9486, 0.5507], ["Si", 0.9358, 0.3676, 0.7412], ["O", 0.06, 0.4458, 0.257], ["Si", 0.6738, 0.2399, 0.8643], ["O", 0.6053, 0.2138, 0.8114], ["O", 0.7759, 0.8119, 0.8052], ["O", 0.4231, 0.4885, 0.2468], ["O", 0.664, 0.3088, 0.3281], ["O", 0.7913, 0.3184, 0.7152], ["Si", 0.7801, 0.4272, 0.2939], ["O", 0.8931, 0.7239, 0.5644], ["Si", 0.5698, 0.7836, 0.3218], ["O", 0.5672, 0.1446, 0.9057], ["Si", 0.0785, 0.6381, 0.802], ["O", 0.1208, 0.4587, 0.3528], ["O", 0.9791, 0.6667, 0.8341], ["Zr", 0.0962, 0.5645, 0.4507], ["O", 0.2973, 0.8871, 0.6843], ["Si", 0.7281, 0.6746, 0.6632], ["O", 0.4581, 0.5909, 0.4522], ["O", 0.1812, 0.7701, 0.7701], ["Zr", 0.341, 0.87, 0.3042], ["O", 0.3241, 0.0323, 0.6107], ["O", 0.5674, 0.6041, 0.6499], ["Zr", 0.2211, 0.4993, 0.6777], ["Si", 0.5025, 0.2414, 0.334], ["O", 0.6854, 0.9147, 0.3511], ["O", 0.4566, 0.3507, 0.3216], ["Si", 0.7651, 0.6766, 0.3119], ["O", 0.1751, 0.5124, 0.6047], ["Zr", 0.8588, 0.7148, 0.4337], ["O", 0.213, 0.3954, 0.507], ["O", 0.044, 0.375, 0.7008], ["O", 0.7054, 0.4851, 0.784], ["O", 0.1915, 0.6823, 0.3054], ["O", 0.2133, 0.9836, 0.5266], ["O", 0.9117, 0.071, 0.8386], ["Si", 0.1991, 0.4767, 0.8504], ["Si", 0.6686, 0.7238, 0.7626], ["Si", 0.1682, 0.3452, 0.3576], ["O", 0.4575, 0.1832, 0.3885], ["O", 0.6888, 0.053, 0.7172], ["O", 0.582, 0.3112, 0.4833], ["Si", 0.1792, 0.9988, 0.4716], ["O", 0.0678, 0.331, 0.8615], ["O", 0.9864, 0.6439, 0.4318], ["O", 0.8059, 0.89, 0.4294], ["O", 0.4828, 0.4377, 0.5224], ["O", 0.2208, 0.3298, 0.3043], ["Si", 0.9264, 0.2198, 0.8372], ["Si", 0.2709, 0.072, 0.2654], ["O", 0.7812, 0.1003, 0.4172], ["O", 0.2849, 0.6695, 0.4275], ["Si", 0.768, 0.9301, 0.838], ["O", 0.5569, 0.1296, 0.5503], ["O", 0.6073, 0.8054, 0.7349], ["O", 0.4436, 0.8939, 0.7593], ["O", 0.5196, 0.3755, 0.6906], ["O", 0.7859, 0.363, 0.2427], ["Si", 0.8613, 0.2173, 0.4584], ["O", 0.4185, 0.9376, 0.3697], ["H", 0.2413, 0.917, 0.2046], ["H", 0.8709, 0.3672, 0.2356], ["H", 0.1271, 0.4223, 0.2479], ["H", 0.5114, 0.5621, 0.2551], ["H", 0.531, 0.0489, 0.9021], ["H", 0.275, 0.4591, 0.9223], ["H", 0.6566, 0.5887, 0.9228], ["H", 0.7014, 0.7827, 0.897]]}, "definitions": "The barrier for holes is the channel's valence edge less the insulator's, and that for electrons is the insulator's conduction edge less the channel's. By our own rule, the glass's valence edge passes over one filled level for every 20 anions, which in oxides usually puts it 0.2 to 0.7 eV under the highest, and with nitrogen can put it further. Its conduction edge passes over up to as many empty levels that are spread over fewer than ten atoms.", "run_times": ["r²SCAN and HSE06 on the channel in our DFT code, 2 runs (3 to 12 atoms): 24 to 45 s each on 16 vCPUs (AMD EPYC, Intel Xeon).", "melt, quench and vibrations of the glass with PET-MAD, 6 runs (105 atoms): 2,096 to 2,919 s each on 4 vCPUs (AMD EPYC).", "r²SCAN relaxation of the glass in our DFT code, 6 runs (105 atoms): 147 to 298 s each on 16 vCPUs (AMD EPYC, Intel Xeon).", "levels of the glass in our DFT code, once with HSE06 and twice with dielectric-dependent PBE0, 6 runs (105 atoms): 172 to 448 s each on 16 vCPUs (AMD EPYC, Intel Xeon).", "melt and quench of the film with PET-MAD, 16 runs (147 atoms): 1,331 to 2,833 s each on 4 vCPUs (AMD EPYC, Intel Xeon).", "relaxation of the sheet on the film with PET-MAD and D3, 16 runs (183 atoms): 484 to 774 s each on 4 vCPUs (AMD EPYC).", "r²SCAN+rVV10 relaxation of the stack in our DFT code, 16 runs (183 atoms): 76 to 252 s each on 16 vCPUs (AMD EPYC, Intel Xeon)."]}